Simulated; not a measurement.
{"formula": "CuAs2", "space_group": "P2_1/c", "property": "surface energy and band edges", "of": {"face": "(1 0 -1)", "termination": "As, with As at 0.85 Å and Cu at 1.08 Å beneath it as cut"}, "method": {"name": "r²SCAN on a slab", "program": "dft"}, "notes": ["The cut breaks 9.6 Cu–As (2.40 to 2.52 Å) and 2.4 As–As (2.44 Å) bonds per nm², besides 2.4 Cu–Cu (2.45 Å) contacts, for the two new faces together.", "The slab is bare and stoichiometric. A learned potential (PET-OMat) chose its cut and starting positions, from which r²SCAN relaxed it."], "caution": "Some of these results are doubtful; see the notes after them.", "structure": {"cell": {"a": 6.069, "b": 5.156, "c": 8.036, "beta": 112.06}, "sites": [["Cu", "4e", 0.1483, 0.0146, 0.431], ["As", "4e", 0.2237, 0.7162, 0.6983], ["As", "4e", 0.4013, 0.1325, 0.077]], "relaxed_in": "r²SCAN", "starting_structure": "a calculated one from the Alexandria database", "slab": {"atoms": 24, "thickness_A": 11.2, "surface_cell": {"a": 5.16, "b": 8.05, "gamma": 90.0}}}, "values": {"surface_energy_J_per_m2": null, "ionisation_energy_eV": null, "electron_affinity_eV": null}, "ground_state": {"method": "r²SCAN", "program": "dft", "energy_above_hull_meV_per_atom": 4, "magnetic_order": "none"}, "notes_on_the_results": {"notes": ["More than 3.5 Å below the face, neighbouring atoms move 0.9 Å against each other as the slab relaxes, so it may no longer be a piece of this crystal. So its figures are unreliable, and none is given as a value.", "The remaining notes are on the crystal's structure and ground state.", "At its size, the gap in r²SCAN is typically 20 to 40% too narrow, by our tests, and can be under half the real one."], "on_the_method": {"known_error": "None applies, since it gives no value."}}, "run_times": {"this_property": ["The learned potential PET-OMat, first guess at the structure, which DFT may not use (12 atoms): 10 s on 4 vCPUs (AMD EPYC).", "The learned potential PET-OMat, screening and relaxations of candidate slabs, 3 runs (at most 128 atoms): from 70 s (1 face) to 5.5 min (12 faces) on 16 vCPUs (AMD EPYC), summing to 8.3 min.", "r²SCAN relaxation in a fixed cell, 9 runs (cell with vacuum): from 17 s (24 atoms, 15 k-points, 4 steps) to 81 s (36 atoms, 42 k-points, 4 steps) on 16 vCPUs, summing to 5.4 min.", "r²SCAN single point, 10 runs: from 13 s (24 atoms, 16 k-points, cell with vacuum) to 78 s (36 atoms, 99 k-points, cell with vacuum) on 16 vCPUs, summing to 5.9 min.", "r²SCAN single point, 4 runs: from 20 s (12 atoms, 144 k-points) to 35 s (24 atoms, 8 k-points, cell with vacuum) on 4 vCPUs (AMD EPYC), summing to 1.8 min.", "r²SCAN single point with band energies, 2 runs (36 atoms, 24 k-points, bands at 22 k-points, cell with vacuum): 37 to 58 s each on 16 vCPUs (AMD EPYC).", "r²SCAN single point with band energies, 2 runs (12 atoms, 80 k-points, bands at 1 k-point): 12 to 16 s each on 4 vCPUs (AMD EPYC).", "HSE06 single point with band energies (12 atoms, 80 k-points, bands at 10 k-points): 34 s on 16 vCPUs (AMD EPYC).", "HSE06 single point, 3 runs (24 atoms, cell with vacuum): from 42 s (8 k-points) to 93 s (16 k-points) on 16 vCPUs (AMD EPYC), summing to 3.7 min.", "Together these used 7.0 vCPU-hours.", "These runs were for 4 cuts of its faces together."]}}